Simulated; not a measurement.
{"material": "amorphous Hf₅₃Ti₁₉Ta₁₈Zr₁₀ oxide", "family": "amorphous high-κ oxides", "design": {"base": "Hf", "second": "Zr", "second_percent": 10, "third": "Ti", "third_percent": 19, "fourth": "Ta", "fourth_percent": 18, "nitrogen": 0}, "nominal_atomic_percent": {"Hf": 17.15, "O": 67.64, "Ta": 5.83, "Ti": 6.15, "Zr": 3.24}, "method": "The learned potential PET-MAD-S 1.6 cooled 6 melts of about 100 atoms (starting temperature 3800 to 4400 K) at 85 to 96 K/ps, with its pressure corrected to DFT's, to 45% of their starting temperature, and then to 300 K in a few ps. r²SCAN+rVV10 then relaxed each glass's atoms and volume at 0 K. Springs kept the hot anions from pairing. So fast a quench leaves more disorder than a real glass has, and the composition may really crystallise or unmix. VASP then calculated the cells in r²SCAN+rVV10 at one k-point, without spin. A cell counts as relaxed if no force is over 0.15 eV/Å. A learned potential proposes how the ions follow a strain or a field, and directions in which it slides are pinned. That can leave one cell's modulus a fifth too high. The moduli are Voigt's averages, an upper bound. Neighbours are counted within 1.32 times the cation's usual distance to its three nearest anions, and their means are over the cations. The mean bond length averages each kind of bond's median. The formation energy is from the elements' crystals and molecules, whose runs had their own cutoff and k-meshes, with no correction. The electrons' responses are plain r²SCAN's. The spectrum is of independent electrons on a finer mesh, with the empty bands raised by HSE06's shift. Tauc's line is fitted where α is 30,000 to 200,000 per cm, and no gap is given where it ends well below the cells' lowest transitions. The index is at 633 nm, from ε∞ in a finite field, with that spectrum's dispersion.", "check_against_measurements": {"summary": "Against measurements on dense films and bulk glasses of oxides and oxynitrides, this method's mean error, and its root-mean-square error in a change, were: density 1% low and 5% (45 cases); Young's modulus 18% low and 21% (29 cases); index 1% high and 3% (34 cases); dielectric constant κ 3% low and 37% (76 cases); Tauc gap 13% low and 23% (31 cases, and 1 with no value). Over amorphous materials of all sorts, they were 1% high and 2% for 50 bond lengths, and 1% high and 13% for 53 coordination numbers. No formation energy or thermal conductivity was compared.", "properties": {"density": {"bar": "met", "least_change_taken_as_resolved": "12%"}, "Young's modulus": {"bar": "missed, with an error in a change of 21% (23% among films), against a bar of 11% and 64% for predicting no change", "least_change_taken_as_resolved": "26%"}, "refractive index": {"bar": "missed, with an error in a change of 4.1% among films, against a bar of 3.5% and 19% for predicting no change", "least_change_taken_as_resolved": "7%"}, "dielectric constant κ": {"bar": "missed, with an error in a change of 37% (45% among films), against a bar of 15% and 90% for predicting no change", "least_change_taken_as_resolved": "57%"}, "Tauc gap": {"bar": "missed, with an error in a change of 23%, against a bar of 9% and 39% for predicting no change", "least_change_taken_as_resolved": "26%"}, "mean bond length": {"bar": "missed, with an error in a change of 2.7% among films, against a bar of 2% and 22% for predicting no change", "least_change_taken_as_resolved": "4%"}, "mean coordination number": {"bar": "missed, with an error in a change of 13% (15% among films), against a bar of 10% and 69% for predicting no change", "least_change_taken_as_resolved": "17%"}}}, "density_g_per_cm3": {"mean": 7.747, "standard_error": 0.118, "cells": 6}, "youngs_modulus_gpa": {"mean": 123.981, "standard_error": 6.564, "cells": 6}, "refractive_index": {"mean": 2.136, "standard_error": 0.021, "cells": 4}, "static_dielectric_constant": {"mean": 19.297, "standard_error": 0.761, "cells": 4}, "tauc_gap_ev": {"mean": 4.545, "standard_error": 0.024, "cells": 4}, "mean_coordination": {"mean": 6.197, "standard_error": 0.08, "cells": 6}, "mean_bond_length_angstrom": {"mean": 2.058, "standard_error": 0.004, "cells": 6}, "formation_energy_ev_per_atom": {"mean": -3.502, "standard_error": 0.006, "cells": 6}, "reuss_lower_bound_on_youngs_modulus_gpa": 103.215, "neighbours": {"Hf": {"O": {"number": 6.471, "median_distance_angstrom": 2.107}}, "O": {"Hf": {"number": 1.634, "median_distance_angstrom": 2.107}, "Ta": {"number": 0.53, "median_distance_angstrom": 1.978}, "Ti": {"number": 0.493, "median_distance_angstrom": 1.928}, "Zr": {"number": 0.304, "median_distance_angstrom": 2.139}}, "Ta": {"O": {"number": 5.944, "median_distance_angstrom": 1.978}}, "Ti": {"O": {"number": 5.528, "median_distance_angstrom": 1.928}}, "Zr": {"O": {"number": 6.474, "median_distance_angstrom": 2.139}}}, "spectrum": {"note": "Near and below the gap it includes the defect states that so fast a quench leaves.", "photon_energy_ev": [3.5, 4.0, 4.5, 5.0, 5.5, 6.0, 6.5, 7.0, 7.5], "epsilon_2": [0.0, 0.0, 0.027, 0.339, 1.45, 2.376, 3.23, 4.132, 4.917]}, "notes_on_the_results": {"remarks": ["HSE06's highest filled and lowest empty levels at Γ, which may be a defect's, lie 4.55, 4.25, 4.47, 4.45 eV apart in the cells. It puts the six levels on each side of the gap 1.22 eV further apart, on average, than r²SCAN does.", "Tauc's line is fitted to the cells' mean r²SCAN spectrum of independent electrons, raised by that much, where α is 30,000 to 200,000 cm⁻¹. α first reaches 10,000 cm⁻¹ at 4.75 eV and 100,000 cm⁻¹ at 5.35 eV.", "The cells' own indices are 2.088, 2.110, 2.176, 2.166, and those cells' mean density is 7.652 g/cm³."]}, "run_times": ["melt and quench on the learned potential PET-MAD-S 1.6 (with VASP's single points, to correct its pressure), 6 runs (99 to 102 atoms): 5,203 to 6,144 s each on 4 vCPUs (AMD EPYC).", "r²SCAN+rVV10 relaxation in VASP, 6 runs (99 to 102 atoms): 461 to 2,030 s each on 16 vCPUs (AMD EPYC, Intel Xeon).", "r²SCAN response to a field in VASP, 4 runs (99 to 102 atoms): 1,815 to 2,434 s each on 16 vCPUs (AMD EPYC, Intel Xeon).", "r²SCAN+rVV10 force constants in VASP, 4 runs (99 to 102 atoms): 952 to 1,127 s each on 16 vCPUs (AMD EPYC).", "r²SCAN+rVV10 elastic constants in VASP, 6 runs (99 to 102 atoms): 940 to 3,419 s each on 16 vCPUs (AMD EPYC, Intel Xeon).", "HSE06 levels in VASP, 4 runs (99 to 102 atoms): 193 to 335 s each on 16 vCPUs (AMD EPYC, Intel Xeon).", "r²SCAN optical spectrum in VASP, 4 runs (99 to 102 atoms): 650 to 1,174 s each on 16 vCPUs (AMD EPYC, Intel Xeon)."]}